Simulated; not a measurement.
{"formula": "PrLuO3", "space_group": "Pnma", "property": "dielectric response", "method": {"name": "r²SCAN perturbation theory, at 0 K", "program": "our DFT code", "known_error": "In our tests against measurements, in r²SCAN, electronic permittivities of main-group and closed-shell compounds were typically 4% too high (65 crystals), and static ones from 20 to 40 were 16% off (20, mostly measured at room temperature); in oxides with 4f in the core, three electronic ones were within 7% and four static ones under 30 were 1 to 22% off."}, "notes": ["The indices and the reflectance, at normal incidence, hold well below the gap and above the vibrations, and the polarisability is by Clausius and Mossotti's relation. A single permittivity is a mean over directions, and the single index and the reflectance follow from the mean electronic permittivity. The principal indices are listed lowest first, and the birefringence is their spread.", "Tensors have x along a and y in the plane of a and b, and a Born tensor is that of the atom at its site's listed position, with a row for each direction of the field. An element's sites are numbered in the structure's order.", "The listed frequencies are harmonic, at Γ and transverse, with each degenerate set given once. Stability away from Γ wasn't calculated.", "The remaining notes are on the crystal's structure and ground state.", "Pr is calculated as trivalent, with its 4f electrons held in the core, so their moment and levels are left out. Its PAW file is pslibrary's, regenerated with an added f projector that was set by agreement with VASP.", "Pr's filled 4f level can really lie above the anions' bands, and narrow the gap greatly.", "The gap in r²SCAN is usually too narrow, unless a real 4f level lies inside it."], "structure": {"cell": {"a": 6.007, "b": 8.342, "c": 5.759}, "sites": [["Pr", "4c", 0.0555, 0.25, 0.482], ["Lu", "4a", 0, 0, 0], ["O", "4c", 0.4463, 0.25, 0.6249], ["O", "8d", 0.1967, 0.5664, 0.6943]], "relaxed_in": "r²SCAN", "starting_structure": "a calculated one from the Materials Project"}, "values": {"static_permittivity": 25.5, "electronic_permittivity": 4.32, "ionic_permittivity": 21.2, "refractive_index": 2.08, "principal_refractive_indices": [2.037, 2.092, 2.108], "birefringence": 0.071, "reflectance_below_the_gap": 0.123, "electronic_polarisability_Å3_per_formula_unit": 9.05, "static_permittivity_tensor": [[21.7, 0, 0], [0, 29.5, 0], [0, 0, 25.4]], "electronic_permittivity_tensor": [[4.38, 0, 0], [0, 4.15, 0], [0, 0, 4.44]], "born_charges_e": [{"site": "Pr", "mean": 3.99, "tensor": [[4.14, 0, 0.1], [0, 3.56, 0], [0.29, 0, 4.26]]}, {"site": "Lu", "mean": 3.8, "tensor": [[3.84, -0.14, 0.21], [-0.11, 3.75, 0.19], [0.09, 0.09, 3.82]]}, {"site": "O1", "mean": -2.62, "tensor": [[-2.23, 0, -0.44], [0, -2.86, 0], [-0.47, 0, -2.76]]}, {"site": "O2", "mean": -2.58, "tensor": [[-2.87, 0.23, 0.29], [0.28, -2.22, 0.07], [0.28, 0.03, -2.66]]}], "infrared_active_frequencies_cm-1": [79, 89, 90, 116, 133, 143, 145, 156, 165, 200, 202, 212, 229, 243, 262, 309, 331, 357, 375, 439, 448, 458, 461, 479, 502], "permittivity_that_each_adds": [0.52, 3.09, 0.23, 1.5, 2.23, 0.04, 0.97, 0.33, 1.4, 0.89, 2.15, 0.6, 0.59, 2.69, 0.22, 0.05, 1.4, 1.29, 0.4, 0.11, 0.02, 0.0, 0.27, 0.09, 0.09], "other_optical_frequencies_cm-1": [69, 106, 107, 110, 111, 116, 117, 125, 157, 162, 182, 188, 227, 268, 271, 290, 326, 334, 372, 397, 411, 417, 419, 427, 474, 477, 502, 505, 511, 581, 637, 639], "highest_polar_longitudinal_frequency_cm-1": 609}, "ground_state": {"method": "r²SCAN", "program": "our DFT code", "energy_above_hull_meV_per_atom": 0, "magnetic_order_without_4f_moments": "none"}, "notes_on_the_results": {"notes": ["Of the 21.2 that the ions add to the mean permittivity, 3.09 comes from the vibration at 89 cm⁻¹ (kinetic energy 61% Lu and 33% O), 2.69 from that at 243 cm⁻¹ (64% O, 19% Lu and 18% Pr) and 2.23 from that at 133 cm⁻¹ (45% Pr, 33% Lu and 22% O). The lowest vibration that adds 0.1 or more is at 79 cm⁻¹ (50% Pr and 44% Lu), and adds 0.52. The polar vibrations' mean frequency, weighted by what each adds and taken over inverse squares, is 143 cm⁻¹.", "The lowest optical vibration's kinetic energy is 43% Lu, 31% Pr and 26% O, and the highest one's 100% O.", "The structure's symmetry forbids piezoelectricity."]}, "run_times": {"this_property": ["Our DFT code, r²SCAN DFPT Γ-point phonons, permittivity and Born charges with their ground state (20 atoms, 36 k-points, 144-point k-mesh for the field's response in a reduced basis): 8.5 min on 16 vCPUs (AMD EPYC)."]}}